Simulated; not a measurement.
{"formula": "NiRuSbO6", "space_group": "P-31c", "property": "lattice thermal conductivity", "of": {"temperature_K": 600}, "method": {"name": "the phonons' Boltzmann equation with three-phonon, four-phonon and isotope scattering but none by spins, and wave-like tunnelling between branches, on forces from r²SCAN+U", "program": "The DFT code, phono3py 4.13 and FourPhonon 1.3, with our own scripts for the force constants", "known_error": "In our test of r²SCAN near 300 K on 44 crystals that are bonded in three dimensions, it lay typically 13% above single crystals' measured values and 50% above polycrystals', and one in ten was off by a factor of 2. None of those was a metal or a magnet, or held hydrogen."}, "notes": ["The crystal is taken as perfectly ordered, and any mixing of its elements on one kind of site, as in a solid solution, would usually lower the conductivity, and greatly if their masses differ widely.", "The conductivity is a mean over directions, for the perfect lattice as it is at 0 K, whether or not that survives to this temperature.", "The force constants were fitted to the forces in 40 randomly displaced supercells, with Born charges found by perturbation theory with PBEsol+U, on the crystal as relaxed in that, with a U of 6.2 eV on Ni and 3.5 eV on Ru.", "The strongest bonds set the cubic forces' share, which says little of a loosely held atom.", "The carriers' medians are weighted by the heat that each mode carries, and that of the free path needn't be the product of the other two. These medians follow whichever modes still carry the heat, so more scattering can raise them.", "Branches are counted from the lowest at each wavevector.", "The phonons' mesh has 405 wavevectors, and a listed mode's share of the heat is that of all its equivalent wavevectors together. The modes nearest Γ also stand for the longer waves that the mesh misses, so their shares, and those of the lowest frequencies, depend on the mesh.", "Tunnelling between branches is in the conductivity, and is left out of the shares of the heat and of the medians.", "The heat capacity and the diffusivity too are the vibrations' alone.", "Wavevectors q are in the reciprocal axes of the conventional cell.", "The values leave out spin–orbit coupling.", "The remaining notes are on the crystal's structure and ground state.", "The magnetic orders were compared without spin–orbit coupling, which is strong on Ru, and can change which is lowest.", "r²SCAN+U can choose the wrong magnetic order, or give one to a crystal that really has none."], "caution": "The crystal's structure or ground state is in some doubt; see the notes after the results.", "values": {"conductivity_W_per_m_K": 5.0, "conductivity_by_axis_W_per_m_K": {"a": 5.7, "b": 5.7, "c": 3.8}, "isotopically_pure_conductivity_W_per_m_K": 5.1, "conductivity_in_100_nm_grains_W_per_m_K": 3.7, "conductivity_by_axis_within_one_100_nm_grain_W_per_m_K": {"a": 4.1, "b": 4.1, "c": 2.9}, "frequency_below_which_heat_is_carried_in_100_nm_grains_cm-1": {"50%": 92, "90%": 260}, "percent_of_heat_by_the_lowest_three_branches_in_100_nm_grains": 53, "lattice_thermal_diffusivity_mm2_per_s": 1.5, "isochoric_heat_capacity_MJ_per_m3_K": 3.44, "heat_carriers": {"median_free_path_nm": 24, "median_speed_km_per_s": 3.3, "median_lifetime_ps": 5.1, "percent_of_heat_capacity_that_carries_half_the_heat": 0.64}, "frequency_below_which_heat_is_carried_cm-1": {"50%": 69, "90%": 210}, "percent_of_heat_by_frequency_cm-1": {"0 to 50": 27, "50 to 100": 39, "100 to 150": 17, "150 to 200": 6, "200 to 250": 3, "250 to 300": 2, "300 to 350": 2, "over 350": 4}, "percent_of_heat_by_branch": {"1": 18, "2": 29, "3": 17, "4": 6, "5": 8, "6": 1, "7 to 54": 21}, "modes_that_carry_the_most_heat": [{"branch": 2, "at": "q = (1/9, 0, 0)", "equivalent_wavevectors": 6, "frequency_cm-1": 32, "speed_km_per_s": 3.8, "lifetime_ps": 61, "percent_of_heat": 10.5}, {"branch": 3, "at": "q = (1/9, 0, 0)", "equivalent_wavevectors": 6, "frequency_cm-1": 59, "speed_km_per_s": 7.0, "lifetime_ps": 12, "percent_of_heat": 7.0}, {"branch": 1, "at": "q = (1/9, 0, 1/5)", "equivalent_wavevectors": 12, "frequency_cm-1": 37, "speed_km_per_s": 3.2, "lifetime_ps": 32, "percent_of_heat": 6.9}, {"branch": 3, "at": "q = (1/9, 0, 1/5)", "equivalent_wavevectors": 12, "frequency_cm-1": 70, "speed_km_per_s": 6.2, "lifetime_ps": 5.1, "percent_of_heat": 4.0}, {"branch": 2, "at": "q = (1/9, 0, 1/5)", "equivalent_wavevectors": 12, "frequency_cm-1": 39, "speed_km_per_s": 3.6, "lifetime_ps": 12, "percent_of_heat": 3.2}, {"branch": 3, "at": "q = (0, 0, 1/5)", "equivalent_wavevectors": 2, "frequency_cm-1": 40, "speed_km_per_s": 5.1, "lifetime_ps": 30, "percent_of_heat": 3.2}, {"branch": 2, "at": "q = (1/9, 0, 2/5)", "equivalent_wavevectors": 12, "frequency_cm-1": 59, "speed_km_per_s": 3.1, "lifetime_ps": 12, "percent_of_heat": 1.8}, {"branch": 5, "at": "q = (2/9, 0, 1/5)", "equivalent_wavevectors": 12, "frequency_cm-1": 119, "speed_km_per_s": 6.0, "lifetime_ps": 3.0, "percent_of_heat": 1.7}], "heat_capacity_weighted_anharmonic_linewidth_percent_of_frequency": 2.7, "cubic_forces_at_classical_thermal_displacements_percent_of_harmonic": 18, "four_phonon_percent_of_heat_carrying_phonons_scattering": 9, "tunnelling_percent_of_conductivity": 8}, "structure": {"cell": {"a": 5.118, "c": 8.76}, "sites": [["Ni", "2b", 0, 0, 0], ["Ru", "2c", "1/3", "2/3", 0.25], ["Sb", "2d", "2/3", "1/3", 0.25], ["O", "12i", 0.0057, 0.3515, 0.1302]], "relaxed_in": "r²SCAN+U (U = 2.4 eV on Ni)", "starting_structure": "a calculated one from the Alexandria database"}, "ground_state": {"method": "r²SCAN+U", "program": "dft", "energy_above_hull_meV_per_atom": 93, "magnetic_order": "antiferromagnetic"}, "notes_on_the_results": {"notes": ["The forces are those of the antiferromagnetic state that was calculated, at 0 K. Its spins then have less symmetry than the crystal, so the fit averages the force constants over their domains, and misses the harmonic forces by 1.9%. Heat that the spins carry is left out, and so is their scattering of phonons. That scattering would lower the lattice's part, above all where the spins are disordered. In our test at 300 K, MnF₂, MnO and MnTe, and NiO and Fe₂O₃ with a U, came out at 0.7 to 1.4 times their measured conductivities, but Cr₂O₃ at 3.4 times.", "The conductivity would be 10% higher without four-phonon scattering, and unchanged in the relaxation-time approximation.", "Our own correction for the longest sound waves, which phono3py's mesh samples poorly, gives 15% of the conductivity.", "The grains' walls are taken to scatter every phonon. The conductivity in grains includes 0.42 W/(m K) of tunnelling, which was calculated again with the walls' scattering added to the modes' widths. The values by axis within one grain include tunnelling.", "Tunnelling isn't calculated again for the mean values without four-phonon scattering and with one isotope of each element, but is held at 0.42 W/(m K).", "By the fitted force constants, the lowest optical mode at Γ is 89 cm⁻¹, moving the atoms mostly perpendicular to c, with 44% of its kinetic energy on Sb, 32% on Ru and 24% on O; and the lowest mode of the waves that double the cell, at A, is 58 cm⁻¹, moving the atoms mostly perpendicular to c, with 35% of its kinetic energy on Sb, 28% on Ru, 25% on O and 12% on Ni. A mode can be low because its atoms are heavy, so these shares needn't show which atom is held most loosely.", "A separate calculation of its harmonic spectrum, by frozen waves, found no imaginary mode at its own wavevectors.", "The remaining notes are on the crystal's structure and ground state.", "The crystal has moments on Ru, which has no U, and in our tests on such compounds the gap in r²SCAN+U was typically a third of HSE06's."]}, "run_times": {"this_property": ["Drawing of randomly displaced supercells: 4 s on 4 vCPUs (Intel Xeon).", "r²SCAN+U single point, 44 runs (spin-polarised): from 55 s (144 atoms, 4 k-points) to 6.1 min (180 atoms, 9 k-points) on 16 vCPUs, summing to 92 min.", "PBEsol+U single point (36 atoms, 24 k-points, spin-polarised): 22 s on 4 vCPUs (AMD EPYC).", "PBEsol+U single point (36 atoms, 90 k-points, spin-polarised): 22 s on 16 vCPUs (AMD EPYC).", "PBEsol+U relaxation (36 atoms, 24 k-points, spin-polarised, 6 steps): 13 s on 16 vCPUs (AMD EPYC).", "PBEsol+U single point with band energies, 2 runs (36 atoms, 90 k-points, spin-polarised): 52 s (bands at 21 k-points) and 2.2 min (bands at 130 k-points) on 16 vCPUs (Intel Xeon).", "PBEsol+U DFPT permittivity and Born charges with their ground state (36 atoms, 54 k-points, further k-points of its own for the field's response, spin-polarised): 4.0 min on 16 vCPUs (Intel Xeon).", "phono3py and FourPhonon, phonon Boltzmann transport with three-phonon scattering and randomly sampled four-phonon processes, after a fit of force constants to given forces (18 atoms, 405 three-phonon q-points): 3.0 min on 16 vCPUs (Intel Xeon).", "Together these used 27 vCPU-hours."]}}